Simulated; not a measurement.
{"property": "binding energies and charge levels of a defect pair", "host": "diamond", "formula": "C", "space_group": "Fd-3m", "defect": "N on a site of C next to Si on a site of C", "symbol": "N_C–Si_C", "method": "The defects' values and the gaps are calculated by DFT, and not measured. The main ones are the hybrid HSE06's, with r²SCAN's beside them where those were obtained. The program is the DFT code, a plane-wave PAW code, at 420 eV, with one mean-value k-point in each supercell. In every functional the cell is held at r²SCAN's lattice, and the host's sites and the distances between them are r²SCAN's. At each charge r²SCAN relaxed many starts in the small cell (sites, bonds made or broken, spins and random moves), and the best of those in the main cell. HSE06 then relaxed the best few at the charges that might be stable, with further starts where a carrier might settle on one atom. In the main cell the lowest states' energies add r²SCAN's change from that k-point to a 2×2×2 mesh. Charged cells have Kumagai and Oba's correction (Phys. Rev. B 89, 195205), by our own code, with the static permittivity. Band edges are the perfect crystal's in the same functional, a hybrid's from a coarse mesh plus r²SCAN's change to a fine one, and they aren't shifted to the measured gap. As a check of the size, r²SCAN's lowest structures were relaxed again in the large cell. There is no spin–orbit coupling, dispersion term or vibrational energy. Each run's spin is collinear and fixed. Open shells with no net spin were tried only on dangling bonds in a covalent crystal, or where some moments had turned over by themselves. Holes on separate anions were mostly tried only with parallel spins, so their net spin is undecided.", "known_error": "Against 60 measured levels of pairs, most of them in Si and none a deep one in an oxide, this method's HSE06 missed by 0.09 eV on average and by at most 0.42, so close levels or spins may be in the wrong order, and 14 of the 60 came out metastable or at or beyond a band's edge. Against 18 measured binding energies HSE06 missed by 0.21 eV on average and by at most 0.74, nearly always binding too strongly. Other functionals' values weren't checked against measurements. Levels in wide-gap oxides and nitrides are probably less sure, since they move with the share of exact exchange. The large cell moved about 95% of r²SCAN's levels and bindings by 0.09 eV or less, though it tends to move a layered host's further. Searching 61 defects again, with three times the random moves, found a lower state in HSE06 for 5 of them, by 0.2 to 0.5 eV, and at 7 of 183 stable charges.", "definitions": "The two parts are nearest neighbours of their kinds of site, and an interstitial lies beside its partner or on an atom beside it. A binding energy is the separate parts' energy less the pair's, so it's positive where they attract. At a fixed charge the parts share it in the cheapest way that their counted states allow, which may leave a hole (h⁺) or an electron (e⁻) to the crystal. At a given Fermi level each has its own stable charge, and electrons come and go at that level. A neutral defect is the lowest of its neutral state and its charged ones with their carriers given to the crystal, at the band's edge or self-trapped. Each charge has the lowest sites, shape and spin that were found for it, so a level may join states on unlike sites. Levels are thermodynamic. Stable charges, structures and unlabelled values are HSE06's. A level at or just beyond an edge is of a localised state, and may lie inside the real gap, above all where HSE06's is too narrow. Another functional's values are for the same charges, from its own valence band, and may lie outside its own gap. They're left out where no such state was obtained in it, or its lowest isn't counted. A state isn't counted if a carrier has over 30% of its weight spread on the far half of the atoms, so shallow, hydrogen-like levels are missing, and such a donor or acceptor shows as charged across the gap. Nor is one in which the host breaks down at an extreme charge, by joining its anions with more holes than the parts bring or by further atoms leaving their sites, though most that have a milder charge's shape do count, as do most pairs with v_O at +2. Such states weren't searched in full. A state's energy is its cell's less the perfect cell's, with its electrons exchanged at the valence band's top and no reservoir for its atoms. Its nearest atoms are in Å from its middle. An atom's moment is the spin in its share of the cell, which can be a neighbour's dangling bond's. A small v is a vacancy.", "notes_with_values_in_HSE06_unless_they_name_another_method": [], "band_gap_eV": {"HSE06": 5.3, "r2SCAN": 4.36}, "binding_energies": {"at_fixed_charge": [{"reaction": "N_C(+1) + Si_C(0) → N_C–Si_C(+1)", "binding_eV": {"HSE06": 1.25, "r2SCAN": 1.24, "r2SCAN_in_the_large_cell": 1.23}}, {"reaction": "N_C(0) + Si_C(0) → N_C–Si_C(0)", "binding_eV": {"HSE06": 1.27, "r2SCAN": 1.29, "r2SCAN_in_the_large_cell": 1.3}}, {"reaction": "N_C(-1) + Si_C(0) → N_C–Si_C(-1)", "binding_eV": {"HSE06": 1.69, "r2SCAN": 1.63, "r2SCAN_in_the_large_cell": 1.61}}], "by_fermi_level_in_HSE06": [{"fermi_level": "the valence band's top", "reaction": "N_C(+1) + Si_C(0) → N_C–Si_C(+1)", "binding_eV": {"HSE06": 1.25}}, {"fermi_level": "mid-gap", "reaction": "N_C(+1) + Si_C(0) → N_C–Si_C(+1)", "binding_eV": {"HSE06": 1.25}}, {"fermi_level": "the conduction band's bottom", "reaction": "N_C(-1) + Si_C(0) → N_C–Si_C(-1)", "binding_eV": {"HSE06": 1.69}}], "between_neutral_defects_in_HSE06": {"binding_eV": {"HSE06": 1.27}, "with_their_carriers_in_the_crystal": []}, "further_apart_in_r2SCAN": {"charge": 1, "about": "Some pairings beyond nearest neighbours, on the nearest pair's kinds of site, each relaxed once at its spin, with no search. A negative energy means that it's bound more strongly.", "pairings": [{"sites_apart_Å": 2.52, "energy_above_the_nearest_pair_eV": {"r2SCAN": 1.29}}, {"sites_apart_Å": 2.95, "energy_above_the_nearest_pair_eV": {"r2SCAN": 1.26}}, {"sites_apart_Å": 3.56, "energy_above_the_nearest_pair_eV": {"r2SCAN": 1.26}}]}}, "stable_charges_in_HSE06": [1, 0, -1], "charge_transition_levels": [{"transition": "(+1/0)", "above_valence_band_eV": {"HSE06": 3.41, "r2SCAN": 2.75, "r2SCAN_in_the_large_cell": 2.73}, "below_conduction_band_in_HSE06_eV": 1.89}, {"transition": "(0/-1)", "above_valence_band_eV": {"HSE06": 4.18, "r2SCAN": 3.71, "r2SCAN_in_the_large_cell": 3.69}, "below_conduction_band_in_HSE06_eV": 1.12}], "parts_alone": {"N_C": {"stable_charges_in_HSE06": [1, 0, -1], "charge_transition_levels": [{"transition": "(+1/0)", "above_valence_band_eV": {"HSE06": 3.44, "r2SCAN": 2.8, "r2SCAN_in_the_large_cell": 2.79}, "below_conduction_band_in_HSE06_eV": 1.87}, {"transition": "(0/-1)", "above_valence_band_eV": {"HSE06": 4.59, "r2SCAN": 4.04, "r2SCAN_in_the_large_cell": 4.01}, "below_conduction_band_in_HSE06_eV": 0.71}]}, "Si_C": {"stable_charges_in_HSE06": [0], "charge_transition_levels": []}}, "states": [{"method": "HSE06, with r²SCAN's change to the finer mesh in its energy", "charge": 1, "stable_for_fermi_levels_eV": [0.0, 3.41], "net_spin_μB": 0, "structure": "One Si lies on a 4-fold site of C, with 1 N at 1.72 Å and 3 C at 1.72 Å. One N lies on a 4-fold site of C, with 3 C at 1.53 Å and 1 Si at 1.72 Å. Those two atoms are 1.72 Å apart.", "energy_eV": {"HSE06": -514.793}, "of_which_Kumagai_Oba_correction_eV": 0.392, "nearest_atoms": ["Si 0.50 -0.50 0.50", "N -0.50 0.50 -0.50", "C -1.33 -0.48 -1.33", "C 0.48 1.33 -1.33", "C -1.33 1.33 0.48", "C -0.52 -1.48 1.48", "C 1.48 0.52 1.48", "C 1.48 -1.48 -0.52"]}, {"method": "HSE06, with r²SCAN's change to the finer mesh in its energy", "charge": 0, "stable_for_fermi_levels_eV": [3.41, 4.18], "net_spin_μB": 1, "structure": "One Si lies on a 4-fold site of C, with 1 N at 1.65 Å and 3 C at 1.73 to 1.74 Å. One N lies 0.30 Å from a 4-fold site of C, with 2 C at 1.43 to 1.44 Å and 1 Si at 1.65 Å. Those two atoms are 1.65 Å apart. Its largest moments, in μB, are 0.58 on C and 0.19 on N.", "energy_eV": {"HSE06": -511.384}, "of_which_Kumagai_Oba_correction_eV": 0, "nearest_atoms": ["Si 0.42 -0.58 0.42", "N -0.42 0.58 -0.42", "C 0.45 1.26 -1.33", "C -1.33 1.26 0.45", "C -0.57 -1.60 1.41", "C 1.41 -1.60 -0.57", "C 1.44 0.38 1.44", "C -1.49 -0.79 -1.48"]}, {"method": "HSE06, with r²SCAN's change to the finer mesh in its energy", "charge": -1, "stable_for_fermi_levels_eV": [4.18, 5.3], "net_spin_μB": 0, "structure": "One Si lies on a 4-fold site of C, with 1 N at 1.62 Å and 3 C at 1.75 to 1.83 Å. One N lies 0.55 Å from a 4-fold site of C, with 2 C at 1.38 Å and 1 Si at 1.62 Å. Those two atoms are 1.62 Å apart.", "energy_eV": {"HSE06": -507.203}, "of_which_Kumagai_Oba_correction_eV": 0.231, "nearest_atoms": ["Si 0.30 -0.69 0.30", "N -0.30 0.69 -0.30", "C 0.50 1.21 -1.29", "C -1.29 1.21 0.50", "C -0.54 -1.71 1.44", "C 1.44 -1.71 -0.54", "C 1.42 0.23 1.42"]}], "search": {"charges_tried": [-3, -2, -1, 0, 1, 2, 3], "r2SCAN_relaxations_in_the_small_cell": 237, "r2SCAN_relaxations_in_the_main_cell": 18, "HSE06_relaxations": 7}, "host_crystal": {"lattice": "relaxed in r²SCAN", "primitive_cell_Å": ["0.0000 1.7800 -1.7800", "-1.7800 -1.7800 0.0000", "0.0000 1.7800 1.7800"], "atoms_Å": ["C -1.3350 0.4450 -1.3350", "C -0.4450 1.3350 1.3350"], "static_permittivity_in_r2SCAN_xx_yy_zz": [5.8, 5.8, 5.8], "supercells": {"small": {"atoms": 96, "nearest_image_Å": 8.7}, "main": {"atoms": 216, "nearest_image_Å": 10.7, "matrix": [[-3, 0, 3], [-3, 0, -3], [-3, -6, -3]], "k_point": [0.23, -0.23, -0.25]}, "large": {"atoms": 512, "nearest_image_Å": 14.2}}}, "run_times": ["search of many r²SCAN relaxations, four at a time, in the small cell, 10 runs (96 atoms): 198 to 590 s each on 16 vCPUs (AMD EPYC).", "r²SCAN relaxation, in the main cell, 22 runs: 29 to 195 s each on 8 vCPUs (AMD EPYC).", "HSE06 band edges, in the primitive cell (2 atoms): 8 s on 32 vCPUs (AMD EPYC).", "r²SCAN band edges, in the primitive cell, 2 runs (2 atoms): 6 to 27 s each on 32 vCPUs (AMD EPYC).", "HSE06 relaxation, in the main cell, 8 runs: 4 to 12 s each on one H100.", "r²SCAN single point, in the main cell on 2×2×2 k-points, 12 runs: 27 to 95 s each on 16 vCPUs (AMD EPYC).", "r²SCAN single point, in the main cell, 3 runs: 21 to 58 s each on 8 vCPUs (AMD EPYC).", "r²SCAN relaxation, in the large cell: 44 s on 32 vCPUs (AMD EPYC).", "r²SCAN relaxation, in the large cell, 3 runs: 6 to 9 s each on one H100."]}